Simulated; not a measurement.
{"formula": "Sc2GaTe", "space_group": "Cmcm", "property": "optical response and colour of a metal", "method": {"name": "r²SCAN", "program": "dft", "known_error": "In our tests on 21 metals, its reflectance near 633 nm missed the measured one by 4 percentage points in the median, but by 19 to 28 in copper, TiN and AuAl₂, and in an earlier test by 38 in VN."}, "notes": ["The spectrum is that of independent particles, without local fields or spin–orbit coupling. The free electrons' damping isn't calculated, but taken as 0.1 eV. The transitions between bands are smeared by 0.1 eV, and their lifetimes, which would smooth peaks and dips, are left out.", "A reflectance is a flat surface's at normal incidence, and the colour is that of its mirror reflection in daylight. They and ε are means over polarisations. The film is free-standing and has that mean ε, and the sunlight is AM1.5G. The sphere is far smaller than the wavelength, and a value for a range is a mean over photon energy. The dip is the lowest clear local minimum from 390 to 750 nm, and its place is only rough.", "The lowest plasmon is taken as the first energy at which ε₁ rises through zero with an ε₂ under 2, or under 5 if that zero is sharp. The strongest peak of energy loss can lie far higher. Over 8 eV ε₁ often grazes zero, so the plasmon can be many eV wide, and another zero could have counted. Its energy hasn't been tested against measurement."], "structure": {"cell": {"a": 4.094, "b": 22.299, "c": 3.96}, "sites": [["Sc", "4c", 0, 0.0596, 0.25], ["Sc", "4c", 0, 0.338, 0.25], ["Ga", "4c", 0, 0.4616, 0.25], ["Te", "4c", 0, 0.1918, 0.25]], "relaxed_in": "r²SCAN", "starting_structure": "a calculated one from the Alexandria database"}, "values": {"unscreened_plasma_energy_of_free_electrons_eV": 2.59, "least_unscreened_plasma_energy_over_polarisations_eV": 1.73, "polarisation_of_plasmon_and_onset": "along c", "lowest_plasmon_eV": 15.65, "interband_onset_eV": null, "reflectance_percent": {"450 nm": 32, "550 nm": 36, "633 nm": 40, "650 nm": 41}, "permittivity_at_633_nm": {"ε1": 1.8, "ε2": 11}, "dip_in_reflectance": {"wavelength_nm": 450, "reflectance_percent": 32}, "interband_ε2": {"0.5 eV": 28, "0.75 eV": 24, "1 eV": 23, "1.25 eV": 15, "1.5 eV": 17, "2 eV": 10, "3 eV": 8.0, "5 eV": 10}, "colour_CIELAB": {"L*": 67, "a*": 1, "b*": 5, "C*": 5}, "sunlight_absorbed_by_an_opaque_piece_percent": 56, "daylight_through_a_10_nm_film_percent": 42, "width_of_hyperbolic_range_eV": 0.0, "absorption_of_a_small_sphere_in_water_um2_per_um3": {"400 to 700 nm": 17, "700 to 1350 nm": 7.8}, "mean_interband_ε2_from_800_to_2500_nm": 21}, "ground_state": {"method": "r²SCAN", "program": "dft", "energy_above_hull_meV_per_atom": 3, "magnetic_order": "none"}, "notes_on_the_results": {"notes": ["The free electrons' plasma energy is 2.59 eV (2.3 along a, 1.7 along b and 3.4 along c). The plasmon is given for light polarised along c, where the crystal conducts best. That polarisation's ε₁ first rises through zero at 1.51 eV, but with an ε₂ of 9.7 that is too damped to count as a plasmon. The lowest zero that is sharp, or has little loss, is the plasmon at 15.65 eV.", "Up to 8 eV, the mean ε₂ of the transitions between bands has a local peak of 11 at 4.0 eV. For light polarised along c, the ε₂ of the transitions between bands is already over 1 at 0.3 eV, the lowest energy that is looked at, so no onset is given. A clear window, in which it stays under 1 just above the plasmon, is looked for only where the plasmon lies under 5 eV.", "At 633 nm, by axis, ε is 3.4 + 10i along a, −0.18 + 14i along b and 2.2 + 8.0i along c. Depending on the polarisation, it reflects 38% along a, 48% along b and 34% along c, a contrast of 14 points.", "The absorption of a small sphere of it in water has no strong, clear peak between 0.5 and 5 eV, but rises to 44 μm² per μm³ by 5 eV. The sphere's plasmon needs ε₁ near −3.5 and a small ε₂.", "From 0.47 eV to 1.51 eV, ε₁ is negative for one polarisation and positive for another, and that is the widest of several such stretches. But to count as hyperbolic it has to be larger in size than ε₂ in both, and no such range is 0.05 eV wide. Within that stretch it comes nearest at 1.16 eV, where ε is 0.16 + 15i along a, 12 + 19i along b and −7.2 + 18i along c."]}, "run_times": {"this_property": ["r²SCAN single point with independent-particle optics (8 atoms, 324 k-points, 72 empty bands): 21 min on 4 vCPUs (AMD EPYC)."]}}